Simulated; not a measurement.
{"formula": "CuMg4O5", "space_group": "I4/mmm", "property": "electric field gradients and quadrupole couplings", "method": {"name": "r²SCAN+U (U = 3 eV on Cu)", "program": "dft", "known_error": "In our tests on 74 crystals, none a known magnet or with a U, 83 quadrupole couplings lay typically 10% from the measured ones, but small ones can be far off, and in four salts with nearly degenerate d orbitals Fe's Mössbauer splittings were mostly 1.6 to 3 times too large."}, "notes": ["The gradients are for atoms at rest. Vzz is the tensor's principal value of largest size. A coupling is the size of eQVzz/h, for the isotope's tabulated quadrupole moment Q (Stone, IAEA, INDC(NDS)-0833, 2021). A site's number counts its element's sites in the structure's order.", "The gradients are those of the magnetic state, whose order, uneven filling of the orbitals or slight distortion can give a site a gradient or an asymmetry that the structure's symmetry forbids. Where it makes a site's atoms differ, the largest is given. An NQR line leaves out the hyperfine field of that order, which would split it.", "The remaining notes are on the crystal's structure and ground state.", "r²SCAN+U can choose the wrong magnetic order, or give one to a crystal that really has none."], "caution": "The crystal's structure or ground state is in some doubt; see the notes after the results.", "structure": {"cell": {"a": 3.007, "c": 20.64}, "sites": [["Cu", "2a", 0, 0, 0], ["Mg", "4e", 0, 0, 0.1996], ["Mg", "4e", 0, 0, 0.4028], ["O", "2b", 0, 0, 0.5], ["O", "4e", 0, 0, 0.0987], ["O", "4e", 0, 0, 0.3007]], "relaxed_in": "r²SCAN+U (U = 3 eV on Cu)", "starting_structure": "a calculated one from the Materials Project"}, "values": {"sites": {"Cu": {"Vzz_1e21_V_per_m2": 22.0, "asymmetry": 0.0, "Vzz_axis": "along c (towards a neighbouring O)", "isotope": "63Cu", "quadrupole_coupling_size_MHz": 117, "highest_NQR_line_MHz": 58.5}, "Mg1": {"Vzz_1e21_V_per_m2": -0.33, "asymmetry": 0.0, "isotope": "25Mg", "quadrupole_coupling_size_MHz": 1.57, "highest_NQR_line_MHz": 0.472}, "Mg2": {"Vzz_1e21_V_per_m2": -1.03, "asymmetry": 0.0, "isotope": "25Mg", "quadrupole_coupling_size_MHz": 4.95, "highest_NQR_line_MHz": 1.49}, "O1": {"Vzz_1e21_V_per_m2": -5.01, "asymmetry": 0.0, "isotope": "17O", "quadrupole_coupling_size_MHz": 3.1, "highest_NQR_line_MHz": 0.93}, "O2": {"Vzz_1e21_V_per_m2": 3.75, "asymmetry": 0.0, "isotope": "17O", "quadrupole_coupling_size_MHz": 2.32, "highest_NQR_line_MHz": 0.696}, "O3": {"Vzz_1e21_V_per_m2": -0.24, "asymmetry": 0.0, "isotope": "17O", "quadrupole_coupling_size_MHz": 0.147, "highest_NQR_line_MHz": 0.044}}}, "ground_state": {"method": "r²SCAN+U", "program": "dft", "energy_above_hull_meV_per_atom": 42, "magnetic_order": "ferromagnetic", "kind_of_order_is_decided_in_this_method": false}, "notes_on_the_results": {"notes": ["By Löwdin's projections, Cu's d orbitals hold 9.33 electrons, and dxy + dx²−y² − (dxz + dyz)/2 − dz² is +0.57, with z along the axis of Vzz. These counts move charge from anions to cations, so they compare only between sites with like neighbours, and to about 0.03 electron. A positive imbalance makes Vzz more positive, but uneven p orbitals, which aren't counted, often outweigh it.", "At Mg1, Mg2, O1, O2 and O3, a coarser mesh of k-points may change the gradient by up to a quarter, or by 0.04 × 10²¹ V/m² where it is small.", "The remaining notes are on the crystal's structure and ground state.", "Another structure of this formula, one from the Materials Project in space group C2/m, lies 15 meV per atom below the crystal.", "The magnetic order is undecided, since the lowest states are too close to rank with confidence.", "The Cu ions lie on a symmetry axis and, by a rough count from the net moment, may have their d level partly filled, and no run started from a Jahn–Teller distortion that alternates from ion to ion. So r²SCAN+U could have missed a gap that needs such a distortion, or an order of the orbitals or charges.", "The electrons with a U may settle in several states, and this is the lowest that a search found in this cell.", "The crystal comes out as a metal with its U, which suits insulators: a U favours moments, and an order of charges or orbitals that would open a gap can be missed."]}, "run_times": {"this_property": ["r²SCAN+U single point with electric field gradients, 2 runs (10 atoms, spin-polarised): 20 s (2,048 k-points) and 26 s (4,608 k-points) on 16 vCPUs (AMD EPYC).", "r²SCAN+U single point (10 atoms, 1,152 k-points, spin-polarised): 22 s on 16 vCPUs (AMD EPYC).", "Together these used 18 vCPU-minutes."]}}